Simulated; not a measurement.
{"formula": "Sc4IrBi2", "space_group": "I4/mcm", "property": "Mössbauer parameters", "of": {"nucleus": "193Ir"}, "method": {"name": "r²SCAN", "program": "dft", "known_error": "These runs use the DFT code's usual PAW data, as the ground state did."}, "notes": ["The hyperfine field rests on the calculated magnetic order, leaves out its orbital and dipolar parts, which can be as large, and isn't given as a value. It has hardly been tested at this nucleus, and may be several times off.", "Spin–orbit coupling is left out, which can move the gradients at and beside Ir and Bi. In our tests it moved some heavy elements' by next to nothing, and Bi's in Bi₂Se₃ by over half.", "The gradients are those of the magnetic state, whose order, uneven filling of the orbitals or slight distortion can give a site a gradient or an asymmetry that the structure's symmetry forbids."], "caution": "The crystal's structure or ground state is in some doubt; see the notes after the results.", "structure": {"cell": {"a": 11.081, "c": 5.585}, "sites": [["Sc", "16k", 0.0798, 0.1974, 0], ["Ir", "4a", 0, 0, 0.25], ["Bi", "8h", 0.1441, 0.6441, 0]], "relaxed_in": "r²SCAN", "starting_structure": "a guess, made by putting other elements into another crystal's structure, and relaxing or resizing it with learned potentials"}, "values": {"sites": {"Ir": {"isomer_shift_mm_per_s": 2.12, "quadrupole_splitting_mm_per_s": -3.23, "Vzz_1e21_V_per_m2": -21.0, "asymmetry": 0, "Vzz_axis": "along c (towards a neighbouring Ir)", "contact_hyperfine_field_T": null}}}, "ground_state": {"method": "r²SCAN", "program": "dft", "energy_above_hull_meV_per_atom": 0, "magnetic_order": "ferromagnetic", "kind_of_order_is_decided_in_this_method": false}, "notes_on_the_results": {"notes": ["The parameters are for atoms at rest. Velocities are for the γ ray of 73 keV. The splitting has the sign of eQVzz, for the ground level's tabulated quadrupole moment Q of +751 mb (Stone, IAEA, INDC(NDS)-0833, 2021).", "At Ir the calculation gives a contact hyperfine field of −23.9 T, counted as positive along the crystal's net spin moment.", "By Löwdin's projections in the DFT code, Ir's d orbitals hold 8.02 electrons, and dxy + dx²−y² − (dxz + dyz)/2 − dz² is +0.07, with z along the axis of Vzz. These counts move charge from anions to cations, so they compare only between sites with like neighbours, and to about 0.03 electron. A positive imbalance makes Vzz more positive, but uneven p orbitals, which aren't counted, often outweigh it.", "The isomer shift is against Ir metal, from the density at the nucleus by a straight line that is fitted to the measured shifts of 7 sites. So few sites make the known error itself unsure, and five of them are complex ions, which we calculated in salts of our own choice.", "The remaining notes are on the crystal's structure and ground state.", "DFT often gives a metal weak moments that the real one lacks, so this one's may not be real.", "Spin–orbit coupling takes the ground state's density of states at the Fermi level from 0.33 to 0.58 per eV per atom. So large a change may come from a sharp peak, and is then unreliable."]}, "run_times": {"this_property": ["r²SCAN single point with electric field gradients (14 atoms, 648 k-points, spin-polarised): 73 s on 16 vCPUs (AMD EPYC).", "r²SCAN single point with electric field gradients on a coarser k-mesh as a check (14 atoms, 320 k-points, spin-polarised): 3.5 min on 4 vCPUs (Intel Xeon).", "r²SCAN single point (14 atoms, 320 k-points, spin-polarised): 45 s on 16 vCPUs (AMD EPYC).", "Together these used 45 vCPU-minutes."]}}